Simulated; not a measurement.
{"formula": "BaLaTe4", "space_group": "C2/m", "property": "band gap", "method": {"name": "HSE06, without phonons or spin–orbit coupling, but for the values that name the coupling", "program": "dft", "known_error": "In our tests HSE06 closed several narrow gaps, of up to 0.3 eV, and an optical one of 0.75 eV. A zero can also be false where the real crystal has a lower symmetry."}, "notes": ["The calculation keeps the crystal's symmetry, so it could miss a gap that needs orbitals or charges to order, or atoms to pair."], "values": {"band_gap_eV": 0.0, "band_gap_with_spin_orbit_eV": 0.0}, "structure": {"cell": {"a": 16.134, "b": 6.27, "c": 10.82, "beta": 127.89}, "sites": [["Ba", "4i", 0.1022, 0, 0.3054], ["La", "4i", 0.3686, 0, 0.241], ["Te", "4i", 0.0973, 0, 0.6458], ["Te", "4i", 0.379, 0, 0.5522], ["Te", "8j", 0.1369, 0.2544, 0.0378]], "relaxed_in": "r²SCAN+rVV10", "starting_structure": "a calculated one, made by putting other elements into a structure from the Materials Project or the Crystallography Open Database and relaxing it with the learned potential PET-OMat"}, "ground_state": {"method": "r²SCAN+rVV10", "program": "dft", "energy_above_hull_meV_per_atom": 36, "band_gap_eV": 0.0, "band_gap_with_spin_orbit_eV": 0.0, "magnetic_order": "none"}, "notes_on_the_results": {"notes": ["When HSE06 is made self-consistent with spin–orbit coupling, there is still no gap."]}, "run_times": {"this_property": ["HSE06 single point with band energies (12 atoms, 45 k-points, bands at 7 k-points): 53 s on 32 vCPUs (AMD EPYC).", "r²SCAN+SOC single point with band energies (12 atoms, 72 k-points, with a search for the band edges over many further k-points): 43 s on 16 vCPUs (AMD EPYC).", "HSE06+SOC single point with band energies (12 atoms, 45 k-points, bands at 4 k-points): 2.3 h on 16 vCPUs (AMD EPYC).", "r²SCAN single point (12 atoms, 24 k-points): 12 s on 4 vCPUs (AMD EPYC).", "r²SCAN single point (12 atoms, 240 k-points): 18 s on 16 vCPUs (AMD EPYC).", "r²SCAN single point with band energies (12 atoms, 108 k-points, bands at 157 k-points): 28 s on 16 vCPUs (AMD EPYC).", "Together these used 38 vCPU-hours."]}}